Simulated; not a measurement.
{"formula": "MnWO3", "space_group": "R-3", "property": "band gap and magnetic moments under pressure", "method": {"name": "r²SCAN+U (U = 1.7 eV on Mn and 3 eV on W), from cells of slightly less and more volume with the shape and atoms relaxed, at 0 K", "program": "dft", "known_error": "In our tests of r²SCAN on nine mostly stiff crystals without moments, the gap's dE/d ln V was on average 1.0 eV from the measured one and its dE/dP 7 meV per GPa, though a soft crystal's error per GPa can be many times that, and those tests say nothing of a magnet's slopes."}, "notes": ["The slopes leave out spin–orbit coupling, which can change them.", "The remaining notes are on the crystal's structure and ground state.", "The gap in r²SCAN+U may be too narrow, but a U on Mo or W can also open a gap in a crystal that is really a metal.", "The magnetic orders were compared without spin–orbit coupling, which is strong on W, and can change which is lowest.", "r²SCAN+U can choose the wrong magnetic order, or give one to a crystal that really has none."], "caution": "The crystal's structure or ground state is in some doubt; see the notes after the results.", "structure": {"cell": {"a": 5.274, "c": 14.649}, "sites": [["Mn", "6c", 0, 0, 0.1366], ["W", "6c", 0, 0, 0.3445], ["O", "18f", 0.015, 0.3105, 0.2543]], "relaxed_in": "r²SCAN+U (U = 1.7 eV on Mn and 3 eV on W)", "starting_structure": "a calculated one from the Open Quantum Materials Database"}, "values": {"gap_slope_with_pressure_meV_per_GPa": -13.4, "gap_slope_with_log_volume_eV": 2.17, "least_direct_gap_slope_with_log_volume_eV": 2.16, "log_moment_slope_with_log_volume": 0.23, "hydrostatic_bulk_modulus_GPa": 161}, "ground_state": {"method": "r²SCAN+U", "program": "dft", "energy_above_hull_meV_per_atom": 140, "band_gap_eV": 1.25, "band_gap_with_spin_orbit_eV": 1.17, "magnetic_order": "ferrimagnetic"}, "notes_on_the_results": {"notes": ["With 2% less and more volume (steps of 0.02 in ln V), and the shape and atoms relaxed, in the same magnetic order, the pressure changes by +3.38 and −3.07 GPa, which is a bulk modulus of 161 GPa. Each 1% of volume changes a by 0.26% and c by 0.48%.", "The r²SCAN+U gap changes by −43 meV when squeezed and by +43 meV when stretched, so dE/d ln V is 2.17 eV and dE/dP is −13.4 meV per GPa.", "The least direct gap changes by −43 meV when squeezed and by +43 meV when stretched, so its dE/d ln V is 2.16 eV and its dE/dP is −13.4 meV per GPa.", "The integral of the spin density's size, which is 1.30 μB per atom, changes by −0.47% when squeezed and by +0.44% when stretched, so d ln m/d ln V is 0.23. The net moment doesn't change.", "The remaining notes are on the crystal's structure and ground state.", "The lowest calculated mixture of competing phases rests on the fitted energy of W, with which that metal's compounds are usually off by 0.1 eV for each of its atoms, and seldom by over 0.3. Alloys and other metal-rich compounds of W are left out in r²SCAN+U, and one of them might lower the mixture.", "A U works against bonds between atoms of Mo or W, and favours moments in their place. In this crystal, atoms of Mo or W have moments, and their polyhedra share edges or faces. Not all such neighbours really bond. But if these do, their moments, their couplings and the gap may be false, and a form with shorter bonds may be more stable. An oxide may also seem much more stable than it is: of 36 with such moments, the U lowered the energy above the hull in 28, and by over 100 meV per atom in 11."]}, "run_times": {"this_property": ["r²SCAN+U relaxation in a fixed cell, 5 runs (10 atoms, 7×7×7 k-mesh, spin-polarised): from 11 s (2 steps) to 21 s (4 steps) on 16 vCPUs (AMD EPYC), summing to 82 s.", "r²SCAN+U single point with band energies, 3 runs (10 atoms, 7×7×7 k-mesh, bands at 54 k-points, spin-polarised): 10 to 11 s each on 16 vCPUs (AMD EPYC), summing to 31 s.", "Together these used 30 vCPU-minutes."]}}